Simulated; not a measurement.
{"formula": "ScIrSb", "space_group": "Pnma", "property": "plasma frequency and Fermi velocity", "method": {"name": "r²SCAN", "program": "The DFT code and BoltzTraP2 26.3.1", "known_error": "In our tests on 28 metals, its plasma frequencies missed the measured ones by 13% in the median and were mostly too high, most of all in the magnets Fe and FeSn, at 1.7 and 2.6 times the measured."}, "notes": ["BoltzTraP2 interpolated the bands from 1036 irreducible k-points. The sums over the Fermi surface are at 300 K, without spin–orbit coupling. The plasma frequency is Drude's, unscreened. All electrons are taken to have one mean free path λ, which isn't calculated. Correlations that make electrons heavier are left out."], "values": {"plasma_frequency_eV": 3.49, "rms_fermi_velocity_1e5_m_per_s": 4.71, "resistivity_times_mean_free_path_1e-16_ohm_m2": 20.2, "lowest_plasma_frequency_eV": 2.61, "highest_plasma_frequency_eV": 4.67, "resistivity_times_mean_free_path_along_best_axis_1e-16_ohm_m2": 11.2, "resistivity_times_mean_free_path_along_worst_axis_1e-16_ohm_m2": 34.9}, "structure": {"cell": {"a": 6.832, "b": 4.365, "c": 7.805}, "sites": [["Sc", "4c", 0.0066, 0.25, 0.1891], ["Ir", "4c", 0.2843, 0.25, 0.915], ["Sb", "4c", 0.18, 0.25, 0.5942]], "relaxed_in": "r²SCAN", "starting_structure": "a calculated one from the Alexandria database"}, "ground_state": {"method": "r²SCAN", "program": "dft", "energy_above_hull_meV_per_atom": 87, "magnetic_order": "none"}, "notes_on_the_results": {"notes": ["The plasma frequency is 4.67 eV along b, 2.82 along c and 2.61 along a, with a root mean square of 3.49. On their own k-mesh, these sums have 0.41 states per eV and atom at the Fermi level.", "The resistivity times λ is 11.2 × 10⁻¹⁶ Ω m² along b, 33.0 along a and 34.9 along c, with a harmonic mean of 20.2.", "The remaining notes are on the crystal's structure and ground state.", "The crystal lies 87 meV per atom above another structure of this formula, one from OQMD in space group F-43m."]}, "run_times": {"this_property": ["r²SCAN single point with band energies, 7 runs (12 atoms, 200 k-points): from 7 s (bands at 69 k-points) to 53 s (bands at 1,036 k-points) on 16 vCPUs, summing to 3.1 min.", "BoltzTraP2, band interpolation and Boltzmann transport, 4 runs (12 atoms, 7 bands): from 4 s (69 irreducible k-points) to 7 s (1,036 irreducible k-points) on 4 vCPUs (AMD EPYC), summing to 21 s.", "Together these used 51 vCPU-minutes."]}}